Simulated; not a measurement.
{"formula": "Pd4InSb3", "space_group": "Imm2", "property": "band gap", "method": {"name": "HSE06, without phonons or spin–orbit coupling, but for the values that name the coupling", "program": "dft", "known_error": "In our tests HSE06 closed several narrow gaps, of up to 0.3 eV, and an optical one of 0.75 eV. A zero can also be false where the real crystal has a lower symmetry."}, "values": {"band_gap_eV": 0.0, "band_gap_with_spin_orbit_eV": 0.0}, "structure": {"cell": {"a": 4.09, "b": 11.369, "c": 7.004}, "sites": [["Pd", "4d", 0, 0.1244, 0], ["Pd", "4d", 0, 0.3728, 0.0172], ["In", "2a", 0, 0, 0.3473], ["Sb", "2b", 0, 0.5, 0.3415], ["Sb", "4d", 0, 0.2609, 0.6741]], "relaxed_in": "r²SCAN", "starting_structure": "a calculated one, made by putting other elements into a structure from the Materials Project or the Crystallography Open Database and relaxing it with the learned potential PET-OMat"}, "ground_state": {"method": "r²SCAN", "program": "dft", "energy_above_hull_meV_per_atom": 0, "band_gap_eV": 0.0, "band_gap_with_spin_orbit_eV": 0.0, "magnetic_order": "none"}, "notes_on_the_results": {"notes": ["When HSE06 is made self-consistent with spin–orbit coupling, there is still no gap."]}, "run_times": {"this_property": ["HSE06 single point with band energies (8 atoms, 128 k-points, bands at 8 k-points): 40 s on 16 vCPUs (Intel Xeon).", "r²SCAN+SOC single point with band energies (8 atoms, 192 k-points, with a search for the band edges over many further k-points): 37 s on 16 vCPUs (Intel Xeon).", "HSE06+SOC single point with band energies (8 atoms, 128 k-points, bands at 4 k-points): 3.0 min on 32 vCPUs (Intel Xeon).", "Together these used 2.0 vCPU-hours."]}}